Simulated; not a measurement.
{"fragment": "RhF6", "formula": "RhF6", "covered_by": "I*, 12 in the cell, or 7.6 a nm²", "face": "MnP-type RhSi(011)", "about": "Part of a network of reactions for the thermal atomic layer deposition of RhSi on itself. The slab was cut from the crystal at rev-vdW-DF2's lattice (a = 5.570, b = 3.107, c = 6.393 Å), and is 7.0 Å thick, with its lowest 50% of atoms held and Si outermost. In rev-vdW-DF2 it had the lowest surface energy of 38 endings of 9 low-index faces that aren't polar, each in its smallest cell, at chemical potentials midway between those of the film's equilibria with its two neighbouring solids. In rev-vdW-DF2's tests of this slab with Cl, CO and an adatom, a finer k-mesh than the energies' moved an energy of adsorption by up to 0.02 eV (1.2%), and more held layers by 0.05 eV (3.8%), where the percentages are of those energies' mean size. The film is taken to be this form of the crystal, though it may grow in another, or be amorphous.", "method": "Plane-wave PAW DFT in our DFT code. rev-vdW-DF2 made the structures and vibrations, from starts that learned potentials proposed, and r²SCAN+rVV10, optB88-vdW and RPBE are single points on those structures. optB88-vdW is close kin to rev-vdW-DF2, so their agreement shows little. RPBE has no dispersion, so it binds large fragments too weakly, to the slab and to each other. A star marks what is adsorbed. Energies are electronic, with no zero-point energy unless they say so. PET-MAD ran with D3 dispersion. The slab is Rh48Si48, with its lowest 48 atoms held, in a cell of 1.58 nm² by 25 Å, with a dipole correction. Its k-mesh is 2×2 shifted for structures and 2×2 shifted for energies, which are extrapolated from a Gaussian smearing of 0.2 eV. Each energy had a search for lower electronic states. rev-vdW-DF2's also tested for a magnet, and the other methods have spin only where it found one. In a bond or a structure the slab's atoms are marked (s) and the layer's (l), and z is from the slab's highest atom under the layer alone. Atoms count as bonded within 1.22 times the sum of their covalent radii plus 0.1 Å, and hollows of different stacking aren't told apart. Wavenumbers are with the slab held still, so by the reduced mass the stretch of a bond to one of its atoms is too low, by up to about half where that atom is much the lighter. The layer is held still too, so the stretch of a heavy atom's bond to one of its light atoms can be several times too low. The layer's copies are spectators, and whatever the equation names is added to them. Every structure has that same count, which stay whole on the slab but are arranged anew, and its energy is taken against the layer alone, as its own search arranged it, which needn't be the lowest way. What is added can squeeze the spectators into the rest of a small cell, which can cost more than on a wide face at this coverage. Only a metal atom that is added, bare or in a complex, may bond to spectators, and not if one of its ligands is their like. Any other bond to one counts as another species, and so as another step. Whether such a layer would form, or last at a process's temperature, isn't tested here.", "the_layer_alone_in_rev-vdW-DF2": {"copies_by_their_bonds": {"I to 2 Rh and 1 Si": 8, "I to 1 Si": 4}}, "known_errors": ["Against 9 binding energies of H, O and small molecules on Ru, Rh and Ir, derived from measurements, the mean absolute error was 0.33 eV (29% of the mean size) in rev-vdW-DF2, 0.49 (43%) in r²SCAN+rVV10, 0.33 (29%) in optB88-vdW and 0.29 (25%) in RPBE. In rev-vdW-DF2, all of them were too strong. RPBE's error is mostly that of NH₃ and two alkanes, which it binds too weakly or not at all. In rev-vdW-DF2, 7 differences between them of over 0.2 eV (0.61 on average) were 25% off, and 100% had the right sign. So rev-vdW-DF2 missed our pass mark (0.2 eV and 25%, with differences under 50% off and 85% right in sign). Trends between faces are barely tested. No measured case had a halogen, a precursor or a large ligand, or was on Mo or a compound.", "In all 26 whole reactions that were checked against tabulated enthalpies (of metal halides, carbonyls and RuO₄), all four methods put the way from the gaseous precursor to the film too far uphill, by a mean 1.6 to 1.9 eV a molecule (47% to 57% of the mean size). Their spread doesn't show this error, and how it's shared among the steps is unknown.", "That check is of clean faces. Among spectators only two values were checked, water's binding among O on Ru and CO's barrier to burning among O on Rh (with 0.44 of a layer, against the measured 0.5), and the mean absolute error was 0.18 eV (20% of the mean size) in rev-vdW-DF2, 0.33 (37%) in r²SCAN+rVV10, 0.18 (21%) in optB88-vdW and 0.27 (30%) in RPBE. These are too few for a pass.", "A lower arrangement may exist. A fragment that is no step's reactant has seldom had such a start.", "Of 161 random states and tops on covered faces, a search twice as long from another seed found one lower by over 0.1 eV for 29 (18%), by 1.12 eV at most, and only a higher one for 25. It found one for 1 of the 2 that had none.", "In 14 random cases with no spin in the narrower cells, VASP's r²SCAN+rVV10 gave the saddles' heights over their two ends within 0.008 eV of this program's on average (1.0% of their mean size), and 0.04 eV at worst."], "search": "The learned potential PET-MAD relaxed 56 starts, and then 32 changes to the lowest. The starts brought the free molecule down onto the layer or into a hole in it, or took its poses from the clean face, so a lower form may lie behind a barrier. Some were set aside, as two spectators came within bonding distance (21 starts); it broke up (2 starts). Another learned potential relaxed the lowest again. DFT relaxed 3 of the proposed structures.", "reaction": "RhF6(g) → RhF6*", "its_energy_eV": {"covered": {"rev-vdW-DF2": -4.46, "r²SCAN+rVV10": -4.74, "optB88-vdW": -4.63, "RPBE": -2.5, "range": "2.24 eV, 55% of their mean size (0.28 eV without RPBE)", "signs": "agree"}, "clean": {"rev-vdW-DF2": -6.28, "r²SCAN+rVV10": -6.87, "optB88-vdW": -6.59, "RPBE": -5.44}}, "rise_from_the_clean_face_eV": {"rev-vdW-DF2": 1.82, "r²SCAN+rVV10": 2.13, "optB88-vdW": 1.96, "RPBE": 2.93, "range": "1.11 eV, 50% of their mean size (0.31 eV without RPBE)", "signs": "agree"}, "in_rev-vdW-DF2": {"bonded": "F to 1 Si (×2); F to 1 Rh", "bonded_on_the_clean_face": "F to 1 Si (×2); F to 1 Rh", "bonds_to_the_slab_Å": {"F5–Si(s)": [1.69], "F6–Si(s)": [1.68], "F7–Rh(s)": [2.28]}, "own_bonds_Å": {"Rh1–F2": 1.89, "Rh1–F3": 1.91, "Rh1–F4": 1.89, "Rh1–F5": 2.21, "Rh1–F6": 2.22, "Rh1–F7": 2.0}, "bader_charge_e": -2.36, "bader_charges_e": {"Rh1": 1.62, "F2": -0.54, "F3": -0.57, "F4": -0.54, "F5": -0.84, "F6": -0.84, "F7": -0.65}, "work_function_eV": {"the_layer_alone": 4.93, "with_it": 5.93}, "to_the_nearest_spectators_Å": ["F7–I(l) 2.97", "F5–I(l) 2.99", "F7–I(l) 3.06"], "structure_Å": "Rh1 0.00 0.00 2.67; F2 -0.34 -1.59 3.63; F3 -1.03 1.07 3.86; F4 1.63 0.38 3.55; F5 -1.76 -0.73 1.55; F6 0.64 1.80 1.54; F7 0.95 -1.00 1.22; Si(s) -1.85 -0.67 -0.13; Si(s) 0.64 2.00 -0.13; Rh(s) 0.40 -0.34 -0.89; I(l) 3.75 -0.07 1.51; I(l) -2.93 2.02 1.39; I(l) -0.33 -3.77 1.31"}, "doubts": ["Some of these results are doubtful; see the notes after them."], "notes_on_the_results": {"doubts": ["On PET-MAD 75 of 112 starts of RhF6* on the clean face broke up, so it may split as it lands. Its state is only the lowest that stayed whole."]}, "run_times": ["a search for a fragment's layers with the learned potential PET-MAD (116 atoms): 2,621 s on 16 vCPUs (AMD EPYC).", "anneals by molecular dynamics, and relaxations with a learned potential, and not DFT (108 atoms): 114 s on one shared H100.", "relaxations with a learned potential, and not DFT, 2 runs (108 to 115 atoms): 1 to 2 s each on one shared H100.", "rev-vdW-DF2 relaxation of a slab in our DFT code, 6 runs (108 to 115 atoms): 125 to 835 s each on 16 vCPUs (AMD EPYC, Intel Xeon).", "rev-vdW-DF2 single point on a slab in our DFT code, with a search for lower electronic states, 4 runs (108 to 115 atoms): 37 to 604 s each on 16 vCPUs (AMD EPYC).", "a search for a fragment's poses with the learned potential PET-MAD (103 atoms): 1,405 s on 16 vCPUs (AMD EPYC).", "a search for a fragment's poses among spectators with the learned potential PET-MAD (115 atoms): 360 s on 16 vCPUs (AMD EPYC).", "r²SCAN+rVV10 single point on a slab in our DFT code, with a search for lower electronic states, 2 runs (108 to 115 atoms): 167 to 962 s each on 16 vCPUs (AMD EPYC, Intel Xeon).", "optB88-vdW single point on a slab in our DFT code, with a search for lower electronic states, 2 runs (108 to 115 atoms): 60 to 105 s each on 16 vCPUs (AMD EPYC, Intel Xeon).", "RPBE single point on a slab in our DFT code, with a search for lower electronic states, 2 runs (108 to 115 atoms): 82 to 95 s each on 16 vCPUs (Intel Xeon).", "rev-vdW-DF2 force constants of an adsorbate by finite differences in our DFT code, 2 runs (115 atoms): 352 to 585 s each on 16 vCPUs (AMD EPYC)."]}